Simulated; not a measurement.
{"formula": "Sc3Te", "space_group": "P2_1/m", "property": "plasma frequency and Fermi velocity", "method": {"name": "r²SCAN", "program": "The DFT code and BoltzTraP2 26.3.1", "known_error": "In our tests on 28 metals, its plasma frequencies missed the measured ones by 13% in the median and were mostly too high, most of all in the magnets Fe and FeSn, at 1.7 and 2.6 times the measured."}, "notes": ["BoltzTraP2 interpolated the bands from 391 irreducible k-points. The sums over the Fermi surface are at 300 K, without spin–orbit coupling. The plasma frequency is Drude's, unscreened. All electrons are taken to have one mean free path λ, which isn't calculated. Correlations that make electrons heavier are left out.", "These are the figures of the magnetic order that is given, and can change much with that order."], "caution": "The crystal's structure or ground state is in some doubt; see the notes after the results.", "values": {"plasma_frequency_eV": 1.69, "rms_fermi_velocity_1e5_m_per_s": 2.28, "resistivity_times_mean_free_path_1e-16_ohm_m2": 41.3, "lowest_plasma_frequency_eV": 0.9, "highest_plasma_frequency_eV": 2.59, "resistivity_times_mean_free_path_along_best_axis_1e-16_ohm_m2": 18.2, "resistivity_times_mean_free_path_along_worst_axis_1e-16_ohm_m2": 135}, "structure": {"cell": {"a": 6.69, "b": 3.82, "c": 7.686, "beta": 97.14}, "sites": [["Sc", "2e", 0.0936, 0.25, 0.3696], ["Sc", "2e", 0.1653, 0.25, 0.9129], ["Sc", "2e", 0.6233, 0.25, 0.3848], ["Te", "2e", 0.6651, 0.25, 0.8081]], "relaxed_in": "r²SCAN", "starting_structure": "a calculated one from the Alexandria database"}, "ground_state": {"method": "r²SCAN", "program": "dft", "energy_above_hull_meV_per_atom": 99, "magnetic_order": "antiferromagnetic"}, "notes_on_the_results": {"notes": ["The plasma frequency is 2.59 eV along b, 1.06 at 12° from [10−1] and 0.90 at 4° from [101], with a root mean square of 1.69. On their own k-mesh, these sums have 0.51 states per eV and atom at the Fermi level.", "The resistivity times λ is 18.2 × 10⁻¹⁶ Ω m² along b, 95.6 at 14° from [10−1] and 135 at 6° from [101], with a harmonic mean of 41.3.", "The remaining notes are on the crystal's structure and ground state.", "Another structure of this formula, one from Alexandria in space group Cmcm, lies 79 meV per atom below the crystal.", "DFT often gives a metal weak moments that the real one lacks, so this one's may not be real."]}, "run_times": {"this_property": ["r²SCAN single point with band energies, 5 runs (16 atoms, 224 k-points, spin-polarised): from 35 s (bands at 63 k-points) to 1.7 min (bands at 320 k-points) on 16 vCPUs (AMD EPYC), summing to 5.9 min.", "BoltzTraP2, band interpolation and Boltzmann transport, 3 runs (16 atoms, 22 bands): from 4 s (63 irreducible k-points) to 5 s (391 irreducible k-points) on 4 vCPUs (AMD EPYC), summing to 13 s.", "Together these used 95 vCPU-minutes."]}}